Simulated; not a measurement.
{"formula": "ScAu3Al7", "space_group": "R-3c", "property": "relaxed structure and formation energy", "method": {"name": "r²SCAN", "program": "our DFT code", "known_error": "On alloys and other crystals with few anions or none in our tests, it missed measured formation enthalpies by 0.05 eV per atom and volumes by 1.5% on average. Its competing phases and elements may have used any of our builds. Put on one zero, their energies agreed within 0.13 meV per atom in nine of ten, but about one magnetic run in fifty ended in another state."}, "notes": ["A learned potential took the relaxation's first steps, and DFT finished it. No distortion of lower symmetry was looked for, except any that an order of spins or orbitals brings, so the crystal may be unstable against one.", "The values with spin–orbit coupling rest on a further run, with no atom moved. All the others leave it out. In our tests on six compounds, our DFT code and VASP differed by 0.01 eV per atom on average in the coupling's effect on the formation energy.", "The hull is built from a list of measured and predicted phases of these elements, in the same method. Most of those were relaxed by a learned potential and then loosely by DFT, which in a few left the potential's cell as it was.", "In our tests the cohesive energies of 22 transition metals missed by 0.4 eV per atom on average, and a compound carries its elements' errors in proportion.", "The states at the Fermi level are averaged over about 0.1 eV.", "A label such as Al1 counts that element's sites, in the structure's order.", "The formation energy is relative to hcp Sc (ferromagnetic in r²SCAN, unlike the real metal; the moments lower that metal by about 40 meV per Sc atom), fcc Au and fcc Al.", "Our list of phases has no other structure of this formula, so none was compared."], "structure": {"cell": {"a": 7.98, "c": 20.824}, "sites": [["Sc", "6b", 0, 0, 0], ["Au", "18e", 0.3273, 0, 0.25], ["Al", "6a", 0, 0, 0.25], ["Al", "36f", 0.0101, 0.2062, 0.1371]], "relaxed_in": "r²SCAN", "before_relaxation": {"source": "a calculated one from the Alexandria database", "space_group": "R-3c", "cell": {"a": 8.023, "c": 21.02}, "sites": [["Sc", "6b", 0, 0, 0], ["Au", "18e", 0.3256, 0, 0.25], ["Al", "6a", 0, 0, 0.25], ["Al", "36f", 0.011, 0.2085, 0.1367]]}}, "values": {"formation_energy_eV_per_atom": -0.497, "energy_above_hull_meV_per_atom": 31, "cohesive_energy_eV_per_atom": 4.08, "band_gap_eV": 0.0, "states_at_fermi_level_per_eV_per_atom": 0.19, "unenhanced_sommerfeld_coefficient_mJ_per_K2_per_mol_of_atoms": 0.45, "density_g_per_cm3": 7.16, "volume_Å3_per_atom": 17.4, "magnetic_order": "none", "formation_energy_with_spin_orbit_eV_per_atom": -0.532, "band_gap_with_spin_orbit_eV": 0.0, "states_at_fermi_level_with_spin_orbit_per_eV_per_atom": 0.18, "dimensions_of_bonding": 3, "is_polar": false, "nearest_neighbours_Å": {"Au–Al": 2.55, "Sc–Au": 3.2}, "neighbours": {"Sc": "6 Au at 3.20 Å and 12 Al (6 at 3.28 and 6 at 3.33 Å)", "Au": "7 Al at 2.55 to 2.63 Å and 2 Sc at 3.20 Å", "Al1": "3 Au at 2.61 Å and 6 Al at 2.85 Å", "Al2": "3 Au (1 at 2.55, 1 at 2.56 and 1 at 2.63 Å), 5 Al (2 at 2.78 and 3 at 2.85 Å) and 2 Sc at 3.28 and 3.33 Å"}, "lowest_mixture_of_other_formulas": [{"formula": "AuAl2", "space_group": "Fm-3m", "share_of_atoms": 0.682, "formation_energy_eV_per_atom": -0.483, "structure_is_from": "the Materials Project"}, {"formula": "ScAl3", "space_group": "Pm-3m", "share_of_atoms": 0.182, "formation_energy_eV_per_atom": -0.481, "structure_is_from": "the Materials Project"}, {"formula": "ScAuAl", "space_group": "P-62c", "share_of_atoms": 0.136, "formation_energy_eV_per_atom": -0.824, "structure_is_from": "the Materials Project"}], "energy_above_that_mixture_meV_per_atom": 31}, "notes_on_the_results": {"notes": ["The relaxed crystal is itself among the listed phases, one built by analogy with a form of LuAu₃Al₇.", "No lower state came from starting with parallel or opposed spins."]}, "run_times": {"relaxation_and_ground_state": ["The learned potential PET-MAD, first guess at the structure, which DFT may not use (22 atoms): 10 s on 4 vCPUs (Intel Xeon).", "Our DFT code, r²SCAN single point, 2 runs (22 atoms): 10 s (108 k-points, light settings) and 13 s (3×3×3 k-mesh, spin-polarised) on 4 vCPUs (AMD EPYC).", "Our DFT code, r²SCAN single point, 6 runs: from 8 s (22 atoms, 108 k-points, spin-polarised, light settings) to 29 s (44 atoms, 54 k-points, spin-polarised, light settings) on 16 vCPUs (AMD EPYC), summing to 76 s.", "Our DFT code, r²SCAN relaxation (22 atoms, 100 k-points, 4 steps): 12 s on 16 vCPUs (AMD EPYC).", "Our DFT code, r²SCAN single point with band energies (22 atoms, 5×5×5 k-mesh, bands at 90 k-points): 19 s on 16 vCPUs (AMD EPYC).", "Our DFT code, r²SCAN single point with density of states (22 atoms, 4×4×4 k-mesh, 8×8×8 k-mesh for the density of states): 12 s on 16 vCPUs (AMD EPYC).", "Our DFT code, r²SCAN+SOC single point with density of states (22 atoms, 4×4×4 k-mesh, 8×8×8 k-mesh for the density of states): 41 s on 16 vCPUs (Intel Xeon).", "Together these used 45 vCPU-minutes."]}}